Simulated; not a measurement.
{"formula": "NiPd4Al", "space_group": "Cmmm", "property": "altermagnetism and spin splitting", "method": {"name": "r²SCAN", "program": "dft", "known_error": "Its classing of a given order agreed with a second analysis for all 137 antiferromagnets in our tests, so it is as sure as the calculated order and structure."}, "notes": ["The remaining notes are on the crystal's structure and ground state.", "r²SCAN can give a metal moments that are too large, or that the real one lacks, and can choose the wrong order."], "values": {"is_altermagnet": false, "largest_spin_moment_within_a_sphere_μB": 0.89}, "structure": {"cell": {"a": 3.989, "b": 10.472, "c": 3.994}, "sites": [["Ni", "2a", 0, 0, 0], ["Pd", "4i", 0, 0.3456, 0], ["Pd", "4j", 0, 0.1541, 0.5], ["Al", "2c", 0.5, 0, 0.5]], "relaxed_in": "r²SCAN", "starting_structure": "a calculated one from the Alexandria database"}, "ground_state": {"method": "r²SCAN", "program": "dft", "energy_above_hull_meV_per_atom": 6, "magnetic_order": "antiferromagnetic"}, "notes_on_the_results": {"notes": ["In the calculated order, spins are parallel out to 3.99 Å, and opposed in all of the Ni–Ni pairs at 5.60 Å and in none at 5.65 Å. The real crystal's pattern can be another.", "It isn't an altermagnet, since a translation takes one spin's atoms to the other's, which makes the two spins' bands the same at every k-point. None of the orders that were searched is one."]}}